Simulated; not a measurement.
{"formula": "Ba2Ga4SnGe3", "space_group": "P-4m2", "property": "orbital make-up of the electronic states", "method": {"name": "r²SCAN, with Löwdin's projections of the states", "program": "our DFT code", "known_error": "In our tests on 61 crystals, our DFT code and VASP agreed within 0.05 eV on a centre and 1 point on a share nine times in ten, but another choice of orbitals often changes a share by 10 to 60% of itself, and typically moves a centre by 0.1 eV, or by 0.3 for an early metal's d and 0.7 for a metal's p."}, "notes": ["Our DFT code projects the states on free atoms' orbitals, made orthogonal by Löwdin's method, and our own script averages over energy, so counts and shares are approximate.", "A shell's centre is the mean energy of the middle 80% of its filled states, over all its element's atoms, and its marks are the means around their 10% and 90% points. Its count includes its share of the bonds, so a formally empty shell has one too.", "Energies are from the Fermi level, and states are counted down to −17 eV. A shell may have gaps between its marks, so its centre is a mean and needn't be a level. Weight in a distant band can pull a mark far out, and the centre too.", "Densities of states are of both spins, and are converged to about 5%, except beside narrow peaks and in dips. Those at the Fermi level are averaged over about 0.1 eV, so beside a steep edge they take in its tail.", "The rest of the states lies in shells that aren't named, such as most elements' outer s, or in no orbital, as between the atoms. Most metals' empty p shells aren't projected on, so their neighbours' counts and shares take in part of that weight.", "The empty d shell of Ba is projected on for the shares, and not for the counts.", "The d shell of Ba is wide enough to take in part of the neighbours' states, so its weight at the Fermi level can be too high.", "These states are calculated without spin–orbit coupling, which would split Ba 5p and Sn 5p.", "The remaining notes are on the crystal's structure and ground state.", "r²SCAN puts grey tin, the reference for Sn, about 0.1 eV per atom too far below white tin, the metal (against the real difference in Mehl et al., arXiv:2010.07168). So a metal's formation energy can be about 0.1 eV too high for each Sn atom, as our fit to measured intermetallics also finds, with a wide scatter. That changes its energy above the hull only where elemental Sn is a competing phase."], "values": {"filled_shells": {"Ba 5p": {"electrons_per_atom": 5.9, "centre_eV": -14.24, "lower_mark_eV": -14.4, "upper_mark_eV": -13.3}, "Ga 4s": {"electrons_per_atom": 1.3, "centre_eV": -6.43, "lower_mark_eV": -10.3, "upper_mark_eV": -1.9}, "Ga 4p": {"electrons_per_atom": 2.1, "centre_eV": -3.98, "lower_mark_eV": -10.2, "upper_mark_eV": -0.9}, "Sn 5s": {"electrons_per_atom": 1.4, "centre_eV": -7.4, "lower_mark_eV": -10.5, "upper_mark_eV": -2.1}, "Sn 5p": {"electrons_per_atom": 2.8, "centre_eV": -3.35, "lower_mark_eV": -8.7, "upper_mark_eV": -0.8}, "Ge 4s": {"electrons_per_atom": 1.4, "centre_eV": -8.59, "lower_mark_eV": -10.7, "upper_mark_eV": -3.6}, "Ge 4p": {"electrons_per_atom": 2.9, "centre_eV": -3.28, "lower_mark_eV": -7.5, "upper_mark_eV": -1.0}}, "states_at_the_fermi_level_per_eV_per_atom": 0.32, "mean_states_per_eV_per_atom_in_ranges_from_the_fermi_level": {"−1.5 to 0 eV": 0.29, "−0.3 to 0 eV": 0.31, "0 to 0.3 eV": 0.34, "0 to 1.5 eV": 0.45}, "shares_at_the_fermi_level_percent": {"Ga 4p": 30, "Ge 4p": 20, "Ba 5d": 18, "Ga 4s": 11, "Sn 5p": 10, "Ge 4s": 4, "Sn 5s": 2, "the rest": 5}, "states_at_the_fermi_level_per_eV_per_atom_of_its_element": {"Ba 5d": 0.29, "Ga 4s": 0.086, "Ga 4p": 0.25, "Sn 5s": 0.057, "Sn 5p": 0.31, "Ge 4s": 0.048, "Ge 4p": 0.22}}, "structure": {"cell": {"a": 4.895, "c": 10.057}, "sites": [["Ba", "2g", 0, 0.5, 0.2434], ["Ga", "1a", 0, 0, 0], ["Ga", "1b", 0.5, 0.5, 0], ["Ga", "2g", 0, 0.5, 0.6277], ["Sn", "1c", 0.5, 0.5, 0.5], ["Ge", "1d", 0, 0, 0.5], ["Ge", "2g", 0, 0.5, 0.8838]], "relaxed_in": "r²SCAN", "starting_structure": "a calculated one from the Alexandria database"}, "ground_state": {"method": "r²SCAN", "program": "our DFT code", "energy_above_hull_meV_per_atom": 92, "magnetic_order": "none"}, "notes_on_the_results": {"notes": ["Within 1.5 eV of the Fermi level the density of states, per eV and atom and averaged over about 0.1 eV, is highest (0.59) at the upper end of that range. Within 1.5 eV of the Fermi level it is lowest (0.24) at −0.35 eV."]}, "run_times": {"this_property": ["Our DFT code, r²SCAN single point with density of states, 2 runs (10 atoms, 196 k-points, 1,372-point k-mesh for the density of states): 25 to 34 s each on 16 vCPUs (AMD EPYC).", "Of these, the runs added for the analysis of the shells (methods run: r²SCAN) used 9.1 vCPU-minutes.", "Of these, the runs added for the analysis of the Fermi level (methods run: r²SCAN) used 6.7 vCPU-minutes.", "A calculation may also rest on runs that weren't added for it."]}}